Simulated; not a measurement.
{"formula": "WNiP2", "space_group": "P6_3/mmc", "property": "shifts of the vibrations at Γ with pressure", "method": {"name": "harmonic modes at Γ, from force constants by perturbation theory in r²SCAN, in cells with 2% less and more volume, with the shape and atoms relaxed", "program": "The DFT code, with our own scripts for the modes and their slopes", "known_error": "In our only test on a metal, Sb, the slope was nearly twice the measured one, while in 14 insulators without moments, half of 62 measured slopes, all under 10 cm⁻¹ per GPa, were met within 0.4."}, "notes": ["A Grüneisen parameter is −d ln ν/d ln V, and a slope is that times the frequency over the bulk modulus, both at zero pressure and 0 K.", "In our tests, two codes' Grüneisen parameters differed by up to 0.15 for lines above 170 cm⁻¹, and mostly by up to 0.4 for those from 90 to 150, and none under 90 was compared. For a line near 90 cm⁻¹ that pressure softens fast, they were −5.9 and −4.4.", "In our tests on 20 non-magnetic metals in r²SCAN, 1.5 times the k-points along each axis changed the highest line's Grüneisen parameter by 3% or less in 18, and by 10 and 14% in the other two.", "The k-points can move a metal's low modes far: in our tests a denser mesh raised one by half in one metal, and made a large imaginary one real in another.", "The values leave out spin–orbit coupling."], "caution": "Some of these results are doubtful; see the notes after them.", "values": {"highest_mode_slope_cm-1_per_GPa": 3.0, "highest_mode_gruneisen_parameter": 1.57, "least_gruneisen_parameter_of_modes_from_50_cm-1": 1.41, "modes": [{"frequency_cm-1": 90, "symmetry": "E2g", "allowed_in": "Raman", "gruneisen_parameter": 2.5, "slope_cm-1_per_GPa": 1.1, "kinetic_energy_and_motion": "W 87%"}, {"frequency_cm-1": 128, "symmetry": "E2u", "allowed_in": "neither Raman nor infrared", "gruneisen_parameter": 2.5, "slope_cm-1_per_GPa": 1.6, "kinetic_energy_and_motion": "Ni 86%"}, {"frequency_cm-1": 132, "symmetry": "B1g", "allowed_in": "neither Raman nor infrared", "gruneisen_parameter": 1.9, "slope_cm-1_per_GPa": 1.2, "kinetic_energy_and_motion": "W 87%"}, {"frequency_cm-1": 157, "symmetry": "E1u", "allowed_in": "infrared", "gruneisen_parameter": 3.0, "slope_cm-1_per_GPa": 2.3, "kinetic_energy_and_motion": "Ni 73%, W 27%"}, {"frequency_cm-1": 207, "symmetry": "B2u", "allowed_in": "neither Raman nor infrared", "gruneisen_parameter": 2.27, "slope_cm-1_per_GPa": 2.3, "kinetic_energy_and_motion": "Ni 95%"}, {"frequency_cm-1": 217, "symmetry": "A2u", "allowed_in": "infrared", "gruneisen_parameter": 2.67, "slope_cm-1_per_GPa": 2.8, "kinetic_energy_and_motion": "Ni 76%, W 24%"}, {"frequency_cm-1": 322, "symmetry": "E1g", "allowed_in": "Raman", "gruneisen_parameter": 1.74, "slope_cm-1_per_GPa": 2.8, "kinetic_energy_and_motion": "P 100%; stretches Ni–P"}, {"frequency_cm-1": 328, "symmetry": "E2u", "allowed_in": "neither Raman nor infrared", "gruneisen_parameter": 2.04, "slope_cm-1_per_GPa": 3.3, "kinetic_energy_and_motion": "P 86%; stretches Ni–P"}, {"frequency_cm-1": 345, "symmetry": "A2u", "allowed_in": "infrared", "gruneisen_parameter": 1.77, "slope_cm-1_per_GPa": 3.0, "kinetic_energy_and_motion": "P 80%, W 16%; stretches Ni–P"}, {"frequency_cm-1": 373, "symmetry": "B2u", "allowed_in": "neither Raman nor infrared", "gruneisen_parameter": 1.65, "slope_cm-1_per_GPa": 3.0, "kinetic_energy_and_motion": "P 95%; stretches Ni–P"}, {"frequency_cm-1": 379, "symmetry": "E2g", "allowed_in": "Raman", "gruneisen_parameter": 1.41, "slope_cm-1_per_GPa": 2.6, "kinetic_energy_and_motion": "P 87%"}, {"frequency_cm-1": 384, "symmetry": "A1g", "allowed_in": "Raman", "gruneisen_parameter": 1.87, "slope_cm-1_per_GPa": 3.5, "kinetic_energy_and_motion": "P 100%"}, {"frequency_cm-1": 385, "symmetry": "E1u", "allowed_in": "infrared", "gruneisen_parameter": 1.45, "slope_cm-1_per_GPa": 2.7, "kinetic_energy_and_motion": "P 79%; stretches Ni–P"}, {"frequency_cm-1": 386, "symmetry": "B1g", "allowed_in": "neither Raman nor infrared", "gruneisen_parameter": 1.57, "slope_cm-1_per_GPa": 3.0, "kinetic_energy_and_motion": "P 87%"}], "bulk_modulus_GPa": 204, "percent_change_of_axes_for_1_percent_of_volume": {"a": 0.36, "c": 0.29}}, "structure": {"cell": {"a": 3.331, "c": 11.174}, "sites": [["W", "2b", 0, 0, 0.25], ["Ni", "2a", 0, 0, 0], ["P", "4f", "1/3", "2/3", 0.1127]], "relaxed_in": "r²SCAN", "starting_structure": "a calculated one from the Materials Project"}, "ground_state": {"method": "r²SCAN", "program": "dft", "energy_above_hull_meV_per_atom": 0, "magnetic_order": "none"}, "notes_on_the_results": {"notes": ["If it's really a metal, free electrons largely hide the infrared lines.", "A separate calculation of its harmonic spectrum, by frozen waves, found no imaginary mode at its own wavevectors.", "The remaining notes are on the crystal's structure and ground state.", "Learned potentials relaxed some other structures of this formula and put them higher, and DFT didn't calculate them, so one may still be lower."]}, "run_times": {"this_property": ["r²SCAN relaxation in a fixed cell, 5 runs (8 atoms, 1,125 k-points): from 6 s (1 step) to 12 s (3 steps) on 16 vCPUs (AMD EPYC), summing to 44 s.", "r²SCAN DFPT Γ-point phonons with their ground state, 3 runs (8 atoms, 1,125 k-points): 4.0 to 4.5 min each on 16 vCPUs (AMD EPYC), summing to 13 min.", "Together these used 3.6 vCPU-hours."]}}